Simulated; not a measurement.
{"formula": "Na6PuO6", "space_group": "R-3", "property": "band gap", "method": {"name": "HSE06, without phonons or spin–orbit coupling", "program": "dft", "known_error": "We have no test on such magnets, and in our tests on four magnetic dioxides of actinides HSE06 missed the measured gap by 0.3 eV on average."}, "notes": ["The least direct gap is taken within one spin.", "Spin–orbit coupling, which is left out, splits a partly filled f shell, and may change this gap markedly.", "Coordinates of k are in the reciprocal axes of the conventional cell.", "The remaining notes are on the crystal's structure and ground state.", "A partly filled 5f shell has several states in r²SCAN, and a calculation can end in one that is up to 0.1 eV per atom above the lowest, with another gap and another ranking of the magnetic orders.", "r²SCAN puts the filled 5f levels of plutonium too high and the empty ones too low, so the real gap may be much wider than r²SCAN's, as it was by 1.5 to 2 eV in our tests of three dioxides.", "r²SCAN can choose the wrong magnetic order, or give one to a crystal that really has none."], "caution": "Some of these results are doubtful; see the notes after them.", "structure": {"cell": {"a": 9.026, "c": 7.622}, "sites": [["Na", "18f", 0.0441, 0.2611, 0.6696], ["Pu", "3a", 0, 0, 0], ["O", "18f", 0.0474, 0.2068, 0.1608]], "relaxed_in": "r²SCAN", "starting_structure": "a guess, made by putting other elements into another crystal's structure, and relaxing or resizing it with learned potentials"}, "values": {"band_gap_eV": 2.7, "gap_type": "indirect", "valence_top_at": "zone-boundary point k = (0, 1, 0.5)", "conduction_bottom_at": "zone-boundary point k = (0.5, 0, 0.5)", "least_direct_gap_eV": 2.75, "least_direct_gap_at": "zone-boundary point k = (0.5, 0, 0.5)", "band_gap_with_spin_orbit_eV": null}, "ground_state": {"method": "r²SCAN", "program": "dft", "energy_above_hull_meV_per_atom": 7, "band_gap_eV": 0.93, "band_gap_with_spin_orbit_eV": 1.32, "magnetic_order": "ferromagnetic", "kind_of_order_is_decided_in_this_method": false}, "notes_on_the_results": {"notes": ["Both edges belong to the majority spin.", "HSE06's state is the lower of two that were found with the d or f orbitals filled differently, by 40 meV per atom.", "HSE06 with spin–orbit coupling isn't set up here for magnets. The change that the coupling makes in r²SCAN would leave a gap of 3.10 eV, but what it does to this partly filled shell there needn't hold in HSE06.", "The remaining notes are on the crystal's structure and ground state.", "The ground state's moments on plutonium are the spins alone, without the orbital moments that spin–orbit coupling brings. The real moments on plutonium, and their order, may be quite different, or they may vanish.", "The magnetic order is undecided, since the lowest states are too close to rank with confidence.", "The gap depends on the order: in r²SCAN and on the same k-points, another state, with opposed spins and no net moment, has a gap that is 0.06 eV wider.", "In a run with spin–orbit coupling, the spin density nearly cancels within each atom and over the cell, but it doesn't vanish. The magnetic orders were compared without the coupling, which can change which is lowest.", "A run with spin–orbit coupling can settle in several states, so it was started both afresh and from the saved density of a run without the coupling. A further start, from very small moments on Pu, ended 90 meV per Pu atom below the lower of those, which had a gap of 0.64 eV. So that further start gives the values with the coupling. In the state that is given, Pu's spin density nearly cancels within the atom, so its moment may exist only without the coupling. These starts can't rule out a still lower state. Each run that read the density was on the DFT code, and its time includes a repeat of the run that saved it."]}, "run_times": {"this_property": ["HSE06 single point with band energies, 2 runs (13 atoms, 54 k-points, bands at 4 k-points, spin-polarised): 2.3 to 8.5 min each on 16 vCPUs (Intel Xeon).", "PBEsol+U single point, 2 runs (13 atoms, 3×3×3 k-mesh, spin-polarised): 8 to 17 s each on 4 vCPUs (Intel Xeon).", "PBEsol+U search for the lowest filling of the orbitals (13 atoms, 3×3×3 k-mesh, spin-polarised, light settings): 4.0 min on 4 vCPUs (Intel Xeon).", "Together these used 3.2 vCPU-hours."]}}